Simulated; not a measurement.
{"formula": "Pd4AuZn3", "space_group": "P4/mmm", "property": "electric field gradients and quadrupole couplings", "method": {"name": "r²SCAN", "program": "our DFT code", "known_error": "These runs use's own PAW data, which differ from the ground state's."}, "notes": ["The gradients are for atoms at rest. Vzz is the tensor's principal value of largest size. A coupling is the size of eQVzz/h, for the isotope's tabulated quadrupole moment Q (Stone, IAEA, INDC(NDS)-0833, 2021). A site's number counts its element's sites in the structure's order.", "Spin–orbit coupling is left out, which can move the gradients at and beside Au. In our tests it moved some heavy elements' by next to nothing, and Bi's in Bi₂Se₃ by over half."], "caution": "Some of these results are doubtful; see the notes after them.", "structure": {"cell": {"a": 4.088, "c": 6.972}, "sites": [["Pd", "4i", 0, 0.5, 0.268], ["Au", "1a", 0, 0, 0], ["Zn", "1b", 0, 0, 0.5], ["Zn", "1c", 0.5, 0.5, 0], ["Zn", "1d", 0.5, 0.5, 0.5]], "relaxed_in": "r²SCAN", "starting_structure": "a calculated one from the Alexandria database"}, "values": {"sites": {"Pd": {"Vzz_1e21_V_per_m2": -4.34, "asymmetry": 0.84, "isotope": "105Pd", "quadrupole_coupling_size_MHz": 69.3, "highest_NQR_line_MHz": 18.8}, "Au": {"Vzz_1e21_V_per_m2": -9.69, "asymmetry": 0.0, "Vzz_axis": "along c", "isotope": "197Au", "quadrupole_coupling_size_MHz": 128, "highest_NQR_line_MHz": 64.1}, "Zn1": {"Vzz_1e21_V_per_m2": -1.41, "asymmetry": 0.0, "isotope": "67Zn", "quadrupole_coupling_size_MHz": 4.17, "highest_NQR_line_MHz": 1.25}, "Zn2": {"Vzz_1e21_V_per_m2": -0.96, "asymmetry": 0.0, "isotope": "67Zn", "quadrupole_coupling_size_MHz": 2.84, "highest_NQR_line_MHz": 0.853}, "Zn3": {"Vzz_1e21_V_per_m2": -1.04, "asymmetry": 0.0, "isotope": "67Zn", "quadrupole_coupling_size_MHz": 3.08, "highest_NQR_line_MHz": 0.924}}}, "ground_state": {"method": "r²SCAN", "program": "our DFT code", "energy_above_hull_meV_per_atom": 5, "magnetic_order": "none"}, "notes_on_the_results": {"notes": ["By Löwdin's projections in our DFT code, Au's d orbitals hold 9.77 electrons, and dxy + dx²−y² − (dxz + dyz)/2 − dz² is +0.01, with z along the axis of Vzz. These counts move charge from anions to cations, so they compare only between sites with like neighbours, and to about 0.03 electron. A positive imbalance makes Vzz more positive, but uneven p orbitals, which aren't counted, often outweigh it.", "The gradient at Pd is what is left of large parts that cancel. In our repeats of gradients over 0.3 × 10²¹ V/m² that passed our other checks, our DFT code's and VASP's sizes differed by over a quarter at 3 of 36 sites of Pd.", "The gradient at Au is less sure than the known error says. Those of linear gold(I) were 11 to 38% too small, and those of square-planar gold(III) up to 1.9 mm/s off, most of all where the measured one is near zero.", "At Pd, Zn1, Zn2 and Zn3, a coarser mesh of k-points may change the gradient by up to a quarter, or by 0.04 × 10²¹ V/m² where it is small.", "Where the asymmetry is near 1, Vzz's sign and axis say little."]}, "run_times": {"this_property": ["Our DFT code, r²SCAN single point with electric field gradients (8 atoms, 3,200 k-points): 72 s on 4 vCPUs (Intel Xeon).", "Our DFT code, r²SCAN single point with electric field gradients on a coarser k-mesh as a check (8 atoms, 1,536 k-points): 45 s on 4 vCPUs (Intel Xeon).", "Our DFT code, r²SCAN single point (8 atoms, 720 k-points): 24 s on 4 vCPUs (AMD EPYC).", "Together these used 9.4 vCPU-minutes."]}}